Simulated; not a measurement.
{"formula": "Ni3Ge2O5(OH)4", "space_group": "P31m", "property": "effective masses", "method": {"name": "r²SCAN+U+rVV10 without spin–orbit coupling or phonons, as the bare bands' conductivity masses, averaged over each edge's carriers at 300 K", "program": "The DFT code and BoltzTraP2 26.3.1", "known_error": "We have no test on magnets, whose masses depend strongly on the functional and the U."}, "notes": ["A carrier's mass is the harmonic mean over directions.", "The distance to the next band is the least at one k-point, among the states within 0.1 eV of the edge.", "A density-of-states mass is that of one band with both spins which would hold as many carriers.", "The moments are held in their order, which a real crystal may have lost at 300 K. Another order, even of nearly the same energy, can halve or double a heavy mass.", "Values are capped at 50 mₑ. A heavier mass is only rough, and the interpolation's noise can make it far too light.", "These masses can depend strongly on the U, and with the same U two codes differed by a quarter in one of our tests. Real carriers in such a crystal may hop as small polarons, which are left out.", "The remaining notes are on the crystal's structure and ground state.", "In our tests on oxides of divalent Mn or Ni, the gap in r²SCAN with a U was mostly too narrow, by up to 1.8 eV.", "r²SCAN+U+rVV10 can choose the wrong magnetic order, or give one to a crystal that really has none."], "caution": "The crystal's structure or ground state is in some doubt; see the notes after the results.", "structure": {"cell": {"a": 5.37, "c": 7.352}, "sites": [["Ni", "3c", 0.3309, 0, 0], ["Ge", "2b", "1/3", "2/3", 0.3859], ["O", "1a", 0, 0, 0.1475], ["O", "2b", "1/3", "2/3", 0.1526], ["O", "3c", 0.5888, 0, 0.4807], ["O", "3c", 0.6652, 0, 0.8705], ["H", "1a", 0, 0, 0.2785], ["H", "3c", 0.6607, 0, 0.7391]], "relaxed_in": "r²SCAN+U+rVV10 (U = 2.4 eV on Ni)", "starting_structure": "a calculated one from the Open Quantum Materials Database"}, "values": {"electron_mass_mₑ": 0.47, "electron_masses_by_direction_mₑ": {"in the ab plane": 0.41, "along c": 0.65}, "electron_density_of_states_mass_mₑ": 0.31, "effective_density_of_conduction_states_at_300_K_per_cm3": 4.4e+18, "conduction_bottom_at": "Γ", "distance_to_the_next_conduction_band_of_its_spin_eV": 2.12, "distance_to_the_conduction_bottom_of_the_other_spin_eV": 0.06, "hole_mass_mₑ": 2.8, "hole_masses_by_direction_mₑ": {"in the ab plane": 1.9, "along c": "over 50"}, "hole_density_of_states_mass_mₑ": 4.5, "effective_density_of_valence_states_at_300_K_per_cm3": 2.4e+20, "valence_top_at": "Γ", "distance_to_the_next_valence_band_of_its_spin_eV": 0.0, "distance_to_the_valence_top_of_the_other_spin_eV": 0.94}, "ground_state": {"method": "r²SCAN+U+rVV10", "program": "dft", "energy_above_hull_meV_per_atom": 11, "magnetic_order": "ferromagnetic", "kind_of_order_is_decided_in_this_method": false}, "notes_on_the_results": {"notes": ["Holes, whose edge lies at Γ: 1.87 mₑ in the ab plane and 480 along c, with a harmonic mean of 2.80. Their density-of-states mass, that of one band with both spins which would hold as many carriers as all their valleys do, is 4.49 mₑ. Two bands of one spin meet at the edge, to within 5 meV. The other spin's edge lies about 0.94 eV lower.", "The remaining notes are on the crystal's structure and ground state.", "The magnetic order is undecided, since the lowest states are too close to rank with confidence."]}, "run_times": {"this_property": ["r²SCAN+U+rVV10 single point with band energies, 7 runs (18 atoms, 192 k-points, spin-polarised): from 13 s (bands at 31 k-points) to 89 s (bands at 320 k-points) on 16 vCPUs, summing to 4.2 min.", "BoltzTraP2, band interpolation and Boltzmann transport (18 atoms, 5 bands, 456 irreducible k-points): 15 s on 4 vCPUs (Intel Xeon).", "Together these used 68 vCPU-minutes."]}}